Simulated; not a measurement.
{"formula": "Y2RuO6", "space_group": "P2_1/c", "property": "Bader charges", "method": {"name": "r²SCAN, with Bader's analysis of the density", "program": "our DFT code", "known_error": "In our tests on over 100 crystals, our DFT code's and VASP's mean charges of an element differed by 0.01 e in the median, and by about 0.3 e at most, in perchlorates, where our DFT code's match a calculation with all the electrons."}, "notes": ["Sites are numbered by element in the order of the structure's list, and are given only where an element's atoms differ by 0.05 e or more.", "A Bader charge is not an oxidation state: in a salt it's usually smaller, and in an alloy it also counts how the atoms share the space.", "Our own script averages the atoms' charges, and gives any maximum of the density on a bond between two like atoms of a non-metal or metalloid to those atoms.", "The remaining notes are on the crystal's structure and ground state.", "r²SCAN can choose the wrong magnetic order, or give one to a crystal that really has none."], "caution": "The crystal's structure or ground state is in some doubt; see the notes after the results.", "values": {"mean_charges_e": {"Y": 2.28, "Ru": 2.21, "O": -1.13}, "charges_of_unlike_sites_e": {"O1": -1.08, "O2": -1.11, "O3": -1.19}, "mean_basin_volumes_Å3": {"Y": 12.3, "Ru": 9.0, "O": 13.6}}, "structure": {"cell": {"a": 5.336, "b": 5.832, "c": 8.641, "beta": 121.14}, "sites": [["Y", "4e", 0.3015, 0.0948, 0.7595], ["Ru", "2a", 0, 0, 0], ["O", "4e", 0.083, 0.0592, 0.2358], ["O", "4e", 0.2207, 0.7245, 0.0792], ["O", "4e", 0.3561, 0.1647, 0.056]], "relaxed_in": "r²SCAN", "starting_structure": "a calculated one from the Alexandria database"}, "ground_state": {"method": "r²SCAN", "program": "our DFT code", "energy_above_hull_meV_per_atom": 85, "magnetic_order": "antiferromagnetic"}, "notes_on_the_results": {"notes": ["The remaining notes are on the crystal's structure and ground state.", "Without a U, the gap in r²SCAN of a compound with moments on an open d shell can be several times too narrow.", "The ground state leaves out spin–orbit coupling, which is strong on Ru, and can change or remove the moments, and with them the order and any gap."]}, "run_times": {"this_property": ["Our DFT code, r²SCAN single point with Bader charges (36 atoms, 200 k-points, spin-polarised): 64 s on 16 vCPUs (AMD EPYC)."]}}